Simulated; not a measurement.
{"formula": "CaZn2(O2)(PO4)2", "space_group": "Pbcn", "property": "magnetic ground state among collinear orders", "method": {"name": "r²SCAN", "program": "dft", "known_error": "On insulators without a U in our tests, it told rightly whether a magnet has a net moment or is an antiferromagnet in 124 of 135, missed measured ordered moments by 0.4 μB on average, and gave an order to 9 of 22 that really have none. Its competing phases and elements may have used any of our builds. Put on one zero, their energies agreed within 0.13 meV per atom in nine of ten, but about one magnetic run in fifty ended in another state."}, "notes": ["The moments are spins alone, and a site's is that within a sphere whose radius is about 0.4 of its atom's shortest bond.", "A label such as O1 counts that element's sites, in the structure's order.", "Where the moments lie on non-metals, the gap in r²SCAN can be far narrower than a hybrid functional's."], "caution": "Some of these results are doubtful; see the notes after them.", "structure": {"cell": {"a": 16.463, "b": 7.43, "c": 6.655}, "sites": [["Ca", "4c", 0, 0.1215, 0.25], ["Zn", "8d", 0.2132, 0.4875, 0.2171], ["P", "8d", 0.1491, 0.1768, 0.9608], ["O", "8d", 0.0225, 0.4392, 0.4783], ["O", "8d", 0.0738, 0.0581, 0.9535], ["O", "8d", 0.1424, 0.2853, 0.1589], ["O", "8d", 0.1552, 0.2948, 0.7748], ["O", "8d", 0.2275, 0.0561, 0.9702]], "relaxed_in": "r²SCAN", "starting_structure": "a calculated one from the Alexandria database"}, "values": {"magnetic_order": "antiferromagnetic", "kind_of_order_is_decided_in_this_method": true, "net_moment_μB_per_formula_unit": 0.0, "site_moments_μB": {"O1": [0.56, -0.56]}, "list_of_orders": [{"order": "spins opposed in all of the O1–O1 pairs at 3.13 Å, all at 6.57 Å and half at 8.36 Å", "energy_meV_per_magnetic_atom": -1.6}, {"order": "the ground state's order (spins opposed in all of the O1–O1 pairs at 3.13 Å, none at 6.57 Å and all at 8.36 Å)", "energy_meV_per_magnetic_atom": -1.6}, {"order": "spins opposed in all of the O1–O1 pairs at 3.13 Å, none at 6.57 Å and none at 8.36 Å", "energy_meV_per_magnetic_atom": -1.6}, {"order": "spins opposed in half of the O1–O1 pairs at 3.13 Å, all at 6.57 Å and half at 8.36 Å", "energy_meV_per_magnetic_atom": -0.8}, {"order": "parallel spins", "energy_meV_per_magnetic_atom": 0}]}, "ground_state": {"method": "r²SCAN", "program": "dft", "energy_above_hull_meV_per_atom": 35}, "notes_on_the_results": {"notes": ["By their coarse meshes of k-points, the list's energies can be several meV off.", "Spins are parallel out to 1.20 Å, and opposed in all of the O1–O1 pairs at 3.13 Å and in all at 3.45 Å. The spins form alternating (101) layers, 3.1 Å apart.", "This is the lowest state found from nine collinear starts. The list's distances and energies, per magnetic atom, are from rougher runs with fewer k-points, on the structure relaxed from parallel spins. With the full k-points, and relaxed only where that promised a gain, this state lies 1.6 meV per magnetic atom below parallel spins. Relaxing this order promised next to no gain, so its structure is the one to which the parallel start relaxed. The list leaves out further states, from −0.8 up. The atoms that count as magnetic here are 1/5 of the O."]}}